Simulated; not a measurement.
{"formula": "La6P5", "space_group": "C2/m", "property": "surface energy and work function", "of": {"face": "(1 3 1)", "termination": "La6P5, with La6P5 at 3.00 Å beneath it as cut"}, "method": {"name": "r²SCAN+rVV10 on a slab", "program": "dft", "known_error": "In our r²SCAN tests on four faces of Fe and Ni, work functions were 0.25 to 1.0 eV too low, and Fe's mean surface energy matched measurement; other magnets' are untested."}, "notes": ["The slab was started in the crystal's magnetic order, and no other was tried at the face.", "The surface stress is rough: in our test on one face of a metal, it went from 0.8 to 1.9 N/m with the mesh and the thickness.", "The cut breaks 9.2 La–P (2.92 to 3.02 Å) bonds per nm², for the two new faces together.", "The slab is bare and stoichiometric. A learned potential (PET-OMat) chose its cut and starting positions, from which r²SCAN+rVV10 relaxed it. A reconstruction may have been missed, and no other thickness was tried.", "The remaining notes are on the crystal's structure and ground state.", "r²SCAN+rVV10 can give a metal moments that are too large, or that the real one lacks, and can choose the wrong order."], "caution": "The crystal's structure or ground state is in some doubt; see the notes after the results.", "values": {"surface_energy_J_per_m2": 0.82, "work_function_eV": 2.83, "tensile_surface_stress_averaged_over_directions_N_per_m": 1.0, "outer_atoms_move_out_from_slab_middle_A": {"La": {"least": -0.13, "greatest": -0.02}, "P": 0.0}}, "structure": {"cell": {"a": 7.364, "b": 12.74, "c": 7.364, "beta": 109.51}, "sites": [["La", "4i", 0.2402, 0, 0.7585], ["La", "8j", 0.2421, 0.1727, 0.2449], ["P", "2a", 0, 0, 0], ["P", "4g", 0, 0.334, 0], ["P", "4h", 0, 0.1666, 0.5]], "relaxed_in": "r²SCAN+rVV10", "starting_structure": "a calculated one from the Alexandria database", "slab": {"atoms": 44, "thickness_A": 12.0, "surface_cell": {"a": 9.5, "b": 12.03, "gamma": 71.5}}}, "ground_state": {"method": "r²SCAN+rVV10", "program": "dft", "energy_above_hull_meV_per_atom": 0, "magnetic_order": "ferromagnetic", "kind_of_order_is_decided_in_this_method": false}, "notes_on_the_results": {"notes": ["The remaining notes are on the crystal's structure and ground state.", "The magnetic order is undecided, since a rougher run with opposed spins, which are slight within the atomic spheres, ended near or below parallel spins and wasn't followed up."]}, "run_times": {"this_property": ["The learned potential PET-OMat, first guess at the structure, which DFT may not use (11 atoms): 9 s on 4 vCPUs (AMD EPYC).", "The learned potential PET-OMat, screening and relaxations of candidate slabs, 3 runs (at most 96 atoms): from 43 s (1 face) to 3.2 min (17 faces) on 16 vCPUs (AMD EPYC), summing to 4.7 min.", "r²SCAN+rVV10 relaxation in a fixed cell, 3 runs (44 atoms, spin-polarised, cell with vacuum): from 3.6 min (15 k-points, 4 steps) to 7.5 min (15 k-points, 5 steps) on 16 vCPUs (Intel Xeon), summing to 16 min.", "r²SCAN+rVV10 single point, 6 runs (spin-polarised): from 1.9 min (11 atoms, 770 k-points) to 6.9 min (44 atoms, 30 k-points, cell with vacuum) on 16 vCPUs (Intel Xeon), summing to 28 min.", "Together these used 13 vCPU-hours.", "These runs were for 3 cuts of its faces together."]}}